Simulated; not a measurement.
{"formula": "LaCeRu2Sn2", "space_group": "Cm", "property": "Mössbauer parameters", "of": {"nucleus": "119Sn"}, "method": {"name": "r²SCAN", "program": "dft", "known_error": "In our tests its isomer shifts missed 27 measured ones by 0.12 mm/s on average, and its splittings were typically a quarter off, and too large for tin(II)."}, "notes": ["The parameters are for atoms at rest. Velocities are for the γ ray of 23.87 keV. The splitting has the sign of eQVzz, for the excited level's tabulated quadrupole moment Q of −132 mb (Stone, IAEA, INDC(NDS)-0833, 2021). A site's number counts its element's sites in the structure's order.", "The isomer shift is against CaSnO₃ or SnO₂, from the density at the nucleus by a straight line that is fitted to the measured shifts of 27 sites. How well it ranks similar crystals hasn't been tested.", "Spin–orbit coupling is left out, which can move the gradients at and beside Ce and Sn. In our tests it moved some heavy elements' by next to nothing, and Bi's in Bi₂Se₃ by over half.", "The remaining notes are on the crystal's structure and ground state.", "r²SCAN leaves the 4f electron of trivalent Ce at the Fermi level, which can make an insulator a metal. A partly filled 4f shell has several states in r²SCAN, and a calculation can end in one that is up to 0.1 eV per atom above the lowest."], "structure": {"cell": {"a": 11.912, "b": 4.802, "c": 5.104, "beta": 104.23}, "sites": [["La", "2a", 0, 0, 0], ["Ce", "2a", 0.2687, 0, 0.6677], ["Ru", "2a", 0.3123, 0, 0.1185], ["Ru", "2a", 0.9328, 0, 0.4555], ["Sn", "2a", 0.5369, 0, 0.5142], ["Sn", "2a", 0.7121, 0, 0.1551]], "relaxed_in": "r²SCAN", "starting_structure": "a calculated one from the Materials Project"}, "values": {"sites": {"Sn1": {"isomer_shift_mm_per_s": 1.83, "quadrupole_splitting_mm_per_s": 1.72, "Vzz_1e21_V_per_m2": -20.3, "asymmetry": 0.38, "Vzz_axis": "along b"}, "Sn2": {"isomer_shift_mm_per_s": 1.81, "quadrupole_splitting_mm_per_s": -1.55, "Vzz_1e21_V_per_m2": 17.7, "asymmetry": 0.58, "Vzz_axis": "at 84° to its shortest bond (to Ru)"}}, "mean_isomer_shift_mm_per_s": 1.82}, "ground_state": {"method": "r²SCAN", "program": "dft", "energy_above_hull_meV_per_atom": 0, "magnetic_order": "none"}, "notes_on_the_results": {"notes": ["By Löwdin's projections, Sn1's valence shell holds 1.36 s and 2.78 p electrons, of which the p orbital along the axis of Vzz holds 1.02 electrons, and the two across it 0.88 each on average; Sn2's valence shell holds 1.35 s and 2.79 p electrons, of which the p orbital along the axis of Vzz holds 0.84 electrons, and the two across it 0.98 each on average. These counts move charge from anions to cations, so they compare only between sites with like neighbours, and to about 0.03 electron. In our tests an imbalance of under 0.2 electron followed the gradient poorly. In a few test crystals an s electron was worth about +3.6 mm/s of shift, and a p electron −0.4."]}, "run_times": {"this_property": ["r²SCAN single point with electric field gradients, 2 runs (6 atoms): 89 s (1,620 k-points) and 9.0 min (3,024 k-points) on 16 vCPUs (Intel Xeon).", "r²SCAN single point (6 atoms, 720 k-points): 2.9 min on 4 vCPUs (Intel Xeon).", "Together these used 3.0 vCPU-hours."]}}